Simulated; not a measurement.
{"formula": "BiRhO3", "space_group": "Pnma", "property": "electric field gradients and quadrupole couplings", "method": {"name": "r²SCAN", "program": "dft", "known_error": "In our tests on 74 crystals, 83 quadrupole couplings of various elements lay typically 10% from the measured ones, and within 25% four times in five, though small ones can be far off."}, "notes": ["The gradients are for atoms at rest. Vzz is the tensor's principal value of largest size. A coupling is the size of eQVzz/h, for the isotope's tabulated quadrupole moment Q (Stone, IAEA, INDC(NDS)-0833, 2021, and for Bi arXiv:2503.19488). A site's number counts its element's sites in the structure's order. The gradients are calculated with harder PAW data than usual, which can change the gradients at elements other than Bi by about a tenth.", "Spin–orbit coupling is left out, which can move the gradients at and beside Bi. In our tests it moved some heavy elements' by next to nothing, and Bi's in Bi₂Se₃ by over half.", "The remaining notes are on the crystal's structure and ground state.", "A real form can lie above another if it is made at high pressure or temperature. DFT can also misrank two forms, as r²SCAN puts rutile above anatase, and hcp Co above bcc.", "The ground state's two gaps alone don't show whether spin–orbit coupling has inverted the bands."], "caution": "Some of these results are doubtful; see the notes after them.", "values": {"sites": {"Bi": {"Vzz_1e21_V_per_m2": -14.8, "asymmetry": 0.66, "Vzz_axis": "at 20° to its shortest bond (to O)", "isotope": "209Bi", "quadrupole_coupling_size_MHz": 151, "highest_NQR_line_MHz": 24.2}, "Rh": {"Vzz_1e21_V_per_m2": -2.93, "asymmetry": 0.45}, "O1": {"Vzz_1e21_V_per_m2": -7.62, "asymmetry": 0.81, "isotope": "17O", "quadrupole_coupling_size_MHz": 4.72, "highest_NQR_line_MHz": 1.29}, "O2": {"Vzz_1e21_V_per_m2": 9.23, "asymmetry": 0.61, "isotope": "17O", "quadrupole_coupling_size_MHz": 5.71, "highest_NQR_line_MHz": 1.61}}}, "structure": {"cell": {"a": 5.853, "b": 7.756, "c": 5.361}, "sites": [["Bi", "4c", 0.0632, 0.25, 0.4846], ["Rh", "4a", 0, 0, 0], ["O", "4c", 0.4589, 0.25, 0.618], ["O", "8d", 0.1865, 0.5428, 0.6723]], "relaxed_in": "r²SCAN", "starting_structure": "a calculated one from the Materials Project"}, "ground_state": {"method": "r²SCAN", "program": "dft", "energy_above_hull_meV_per_atom": 26, "magnetic_order": "none"}, "notes_on_the_results": {"notes": ["By Löwdin's projections, Bi's p orbital along the axis of Vzz holds 0.55 electrons, and the two across it 0.52 each on average. These counts move charge from anions to cations, so they compare only between sites with like neighbours, and to about 0.03 electron. In our tests an imbalance of under 0.2 electron followed the gradient poorly.", "Where the asymmetry is near 1, Vzz's sign and axis say little.", "The remaining notes are on the crystal's structure and ground state.", "Another structure of this formula, one built by analogy with a form of CaRhO₃, in space group Cmcm, lies 25 meV per atom below the crystal.", "In our tests on compounds of Rh, Ir, Pd, Pt or Au with oxygen or a halogen, so narrow a gap in r²SCAN was typically 45 to 65% narrower than HSE06's, which may itself be too wide."]}, "run_times": {"this_property": ["r²SCAN single point with electric field gradients (20 atoms, 160 k-points, 800 eV cutoff): 44 s on 4 vCPUs (AMD EPYC).", "r²SCAN single point (20 atoms, 160 k-points): 19 s on 4 vCPUs (AMD EPYC).", "Together these used 4.2 vCPU-minutes."]}}